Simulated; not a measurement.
{"formula": "Pd4Pt", "space_group": "R-3m", "property": "Bader charges", "method": {"name": "r²SCAN, with Bader's analysis of the density", "program": "our DFT code", "known_error": "In our tests on over 100 crystals, our DFT code's and VASP's mean charges of an element differed by 0.01 e in the median, and by about 0.3 e at most, in perchlorates, where our DFT code's match a calculation with all the electrons."}, "notes": ["Sites are numbered by element in the order of the structure's list, and are given only where an element's atoms differ by 0.05 e or more.", "A Bader charge is not an oxidation state: in a salt it's usually smaller, and in an alloy it also counts how the atoms share the space.", "Our own script averages the atoms' charges, and gives any maximum of the density on a bond between two like atoms of a non-metal or metalloid to those atoms.", "Electrons between the atoms, as in an electride, count as an atom's unless the density has a maximum there.", "The values leave out spin–orbit coupling."], "caution": "The crystal's structure or ground state is in some doubt; see the notes after the results.", "structure": {"cell": {"a": 2.764, "c": 34.023}, "sites": [["Pd", "6c", 0, 0, 0.1999], ["Pd", "6c", 0, 0, 0.4005], ["Pt", "3a", 0, 0, 0]], "relaxed_in": "r²SCAN", "starting_structure": "a calculated one from the Alexandria database"}, "values": {"mean_charges_e": {"Pd": 0.03, "Pt": -0.11}, "charges_of_unlike_sites_e": {"Pd1": 0.0, "Pd2": 0.06}, "mean_basin_volumes_Å3": {"Pd": 14.8, "Pt": 16.1}}, "ground_state": {"method": "r²SCAN", "program": "our DFT code", "energy_above_hull_meV_per_atom": 7, "magnetic_order": "ferromagnetic"}, "notes_on_the_results": {"notes": ["The remaining notes are on the crystal's structure and ground state.", "DFT often gives a metal weak moments that the real one lacks, so this one's may not be real."]}, "run_times": {"this_property": ["Our DFT code, r²SCAN single point with Bader charges (5 atoms, 1,568 k-points, spin-polarised): 42 s on 4 vCPUs (AMD EPYC)."]}}